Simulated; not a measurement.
{"formula": "La2Au2In3", "space_group": "C2/m", "property": "Bader charges", "method": {"name": "r²SCAN, with Bader's analysis of the density", "program": "our DFT code", "known_error": "In our tests on over 100 crystals, our DFT code's and VASP's mean charges of an element differed by 0.01 e in the median, and by about 0.3 e at most, in perchlorates, where our DFT code's match a calculation with all the electrons."}, "notes": ["Sites are numbered by element in the order of the structure's list, and are given only where an element's atoms differ by 0.05 e or more.", "A Bader charge is not an oxidation state: in a salt it's usually smaller, and in an alloy it also counts how the atoms share the space.", "Our own script averages the atoms' charges, and gives any maximum of the density on a bond between two like atoms of a non-metal or metalloid to those atoms.", "Electrons between the atoms, as in an electride, count as an atom's unless the density has a maximum there.", "The values leave out spin–orbit coupling."], "structure": {"cell": {"a": 11.035, "b": 4.659, "c": 7.455, "beta": 111.88}, "sites": [["La", "4i", 0.3521, 0, 0.2122], ["Au", "4i", 0.3424, 0, 0.77], ["In", "2a", 0, 0, 0], ["In", "4i", 0.1101, 0, 0.4326]], "relaxed_in": "r²SCAN", "starting_structure": "a calculated one from the Alexandria database"}, "values": {"mean_charges_e": {"La": 1.47, "Au": -1.3, "In": -0.11}, "charges_of_unlike_sites_e": {"In1": -0.26, "In2": -0.04}, "mean_basin_volumes_Å3": {"La": 23.8, "Au": 28.1, "In": 24.7}}, "ground_state": {"method": "r²SCAN", "program": "our DFT code", "energy_above_hull_meV_per_atom": 68, "magnetic_order": "none"}, "run_times": {"this_property": ["Our DFT code, r²SCAN single point with Bader charges (7 atoms, 525 k-points): 11 s on 16 vCPUs (AMD EPYC)."]}}